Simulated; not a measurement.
{"formula": "MnHf4S8", "space_group": "R-3m", "property": "altermagnetism and spin splitting", "method": {"name": "r²SCAN", "program": "dft", "known_error": "Its classing of a given order agreed with a second analysis for all 137 antiferromagnets in our tests, so it is as sure as the calculated order and structure."}, "notes": ["The values leave out spin–orbit coupling.", "The remaining notes are on the crystal's structure and ground state.", "Without a U, r²SCAN can turn an insulating sulfide or selenide with moments into a metal, as r²SCAN did GaV₄S₈ in our tests, though most such metals had no gap in HSE06 either.", "r²SCAN can give a metal moments that are too large, or that the real one lacks, and can choose the wrong order."], "structure": {"cell": {"a": 7.198, "c": 18.227}, "sites": [["Mn", "3a", 0, 0, 0], ["Hf", "3b", 0, 0, 0.5], ["Hf", "9d", 0.5, 0, 0.5], ["S", "6c", 0, 0, 0.2462], ["S", "18h", 0.1667, 0.8333, 0.5825]], "relaxed_in": "r²SCAN", "starting_structure": "a calculated one from the Alexandria database"}, "values": {"is_altermagnet": false, "largest_spin_moment_within_a_sphere_μB": 4.25}, "ground_state": {"method": "r²SCAN", "program": "dft", "energy_above_hull_meV_per_atom": 18, "magnetic_order": "antiferromagnetic"}, "notes_on_the_results": {"notes": ["In the calculated order, spins are opposed in 2/3 of the Mn–Mn pairs at 7.20 Å and in 1/3 at 7.36 Å. The real crystal's pattern can be another.", "It isn't an altermagnet, since a translation takes one spin's atoms to the other's, which makes the two spins' bands the same at every k-point. None of the orders that were searched is one."]}}